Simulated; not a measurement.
{"material": "GaN with Zn on 4.17% of the cation sites and Nb on 2.08% of the cation sites, stress-free", "series": ["GaN with 2 X on cation sites and 1 Nb on cation sites, in a cell of 48 formula units, stress-free: the element X changes", "GaN with 2 Zn on cation sites and 1 X on cation sites, in a cell of 48 formula units, stress-free: the element X changes", "GaN with 2n Zn on cation sites and n Nb on cation sites, in a cell of 48 formula units, stress-free: the number n changes"], "method": "Plane-wave PAW DFT in our DFT code, with static nuclei, in a neutral periodic cell of 48 formula units, Ga45Zn2NbN48. Structures were searched with the learned potential PET-MAD, which also proposed the steps, and relaxed on r²SCAN+rVV10's forces at the k-point (¼, ¼, ¼). Values in r²SCAN, PBEsol and LDA are each relaxed again in that functional, on its own lattice, and HSE06's are single points on the r²SCAN+rVV10 structures. Energies, gaps and charges are taken on four k-points that include Γ, after a search for lower electronic states, which also tries spin in the main method, and in the others if the gap is narrow. A gap is between the last filled and the first empty level there, a defect's included. The smooth cutoff is centred at 570 eV, or 510 eV in HSE06. The cell's size and c/a are free, and it keeps its hexagonal or cubic shape. The cations are in one fixed quasi-random arrangement. Coordinations are Hoppe's effective ones, with their weighted bond lengths. The layered structure is the wurtzite's own cell, relaxed with each column's mean buckling held at zero, so it needn't be a minimum. Rock salt and zinc blende have a quasi-random arrangement of their own. Two cells' levels are lined up by the mean electrostatic potential at their N atoms. There is no vibrational, surface or interface energy.", "known_errors": ["The checks against measurements give mean differences, for r²SCAN+rVV10 unless another method is named. Our marks were set beforehand. A value's is in brackets, and changes between compositions or stresses have to be within 50% of their size, with 80% going the right way.", "The lattice constant a, against AlScN and GaScN films: 0.8% off on 13 values (mark 1%); the changes are 31% off; 9 of 9 go the right way. This met our marks.", "The ratio c/a, against AlScN, AlBN, GaScN and ZnMgO films: 0.9% off on 20 values (mark 1.5%); the changes are 33% off; 12 of 12 go the right way. This met our marks.", "The HSE06 gap, against AlScN, AlBN, AlYN and ZnMgO films: 12% off on 13 values (mark 10%); the changes are 39% off; 7 of 8 go the right way. This missed our marks.", "The dopant's share past which rock salt is lower than wurtzite, against where it first appears in films: 33% off on 4 values (mark 25%). This missed our marks. It's 49% against 35 to 40% in AlScN, 37% against 58% in ZnMgO, and 19% against 30% in AlCrN.", "Other dopants weren't checked, nor the effects of vacancies or strain.", "VASP's r²SCAN+rVV10 differs by 1% on 7 energies (of 339 meV per formula unit on average).", "In undoped crystals, on 33 energies (of 350 meV per formula unit on average), the differences from the RPA are 3% for r²SCAN+rVV10, 5% for r²SCAN, 9% for PBEsol, 6% for LDA and 4% for HSE06.", "A doped cell's stress-free phases are searched twice, the second time harder. So a lower form may remain.", "Another quasi-random arrangement of the dopants changed 36 energies between phases by 5% on average, and 27 meV per formula unit at most."], "energy_over_the_wurtzite_phase_meV_per_formula_unit": {"layered hexagonal (held flat)": {"r²SCAN+rVV10": 442.1, "r²SCAN": 447.6, "PBEsol": 420.4, "LDA": 437.2, "HSE06": 442.2, "methods_agree_on_the_sign": "yes"}, "rock salt": {"r²SCAN+rVV10": 832.6, "r²SCAN": 888.1, "PBEsol": 802.4, "LDA": 820.1, "HSE06": 895.0, "methods_agree_on_the_sign": "yes"}, "zinc blende": {"r²SCAN+rVV10": 23.2, "r²SCAN": 23.5, "PBEsol": 20.4, "LDA": 20.0, "HSE06": 28.7, "methods_agree_on_the_sign": "yes"}}, "lowest_of_these": {"r²SCAN+rVV10": "wurtzite", "r²SCAN": "wurtzite", "PBEsol": "wurtzite", "LDA": "wurtzite", "HSE06": "wurtzite"}, "changes": {"from": "GaN, stress-free", "the layered hexagonal (held flat) phase's energy over the wurtzite phase's, in meV per formula unit": {"r²SCAN+rVV10": -48.1, "r²SCAN": -47.8, "PBEsol": -47.7, "LDA": -49.8, "HSE06": -47.5, "methods_agree_on_the_sign": "yes"}, "the rock salt phase's energy over the wurtzite phase's, in meV per formula unit": {"r²SCAN+rVV10": -58.7, "r²SCAN": -59.0, "PBEsol": -58.1, "LDA": -60.5, "HSE06": -60.1, "methods_agree_on_the_sign": "yes"}, "the zinc blende phase's energy over the wurtzite phase's, in meV per formula unit": {"r²SCAN+rVV10": 9.5, "r²SCAN": 9.5, "PBEsol": 8.8, "LDA": 9.2, "HSE06": 9.8, "methods_agree_on_the_sign": "yes"}, "the wurtzite phase's gap, in eV": {"r²SCAN+rVV10": -0.23, "r²SCAN": -0.22, "PBEsol": -0.21, "LDA": -0.23, "HSE06": -0.21, "methods_agree_on_the_sign": "yes"}, "the wurtzite phase's last filled and first empty levels, in eV": {"HSE06": [0.21, 0.0]}}, "phases": {"wurtzite": {"search": "PET-MAD relaxed 51 starts, of which 51 kept this phase, and r²SCAN+rVV10 refined 2.", "r²SCAN+rVV10": {"a_A": 3.187, "c_A": 5.182, "c_over_a": 1.626, "mean_u": 0.3771, "least_and_most_buckling_of_a_column_A": [0.61, 0.66], "volume_per_cation_site_A3": 22.79, "by_element": {"Ga": {"coordination": 4.0, "bond_A": 1.944, "bader_charge_e": 1.67}, "Zn": {"coordination": 4.0, "bond_A": 2.019, "bader_charge_e": 1.12}, "Nb": {"coordination": 4.0, "bond_A": 1.949, "bader_charge_e": 2.38}, "N": {"coordination": 4.0, "bond_A": 1.947, "bader_charge_e": -1.66}}}, "r²SCAN": {"a_A": 3.194, "c_A": 5.193}, "PBEsol": {"a_A": 3.192, "c_A": 5.193}, "LDA": {"a_A": 3.162, "c_A": 5.148}, "gap_eV": {"r²SCAN+rVV10": 2.14, "r²SCAN": 2.14, "PBEsol": 1.68, "LDA": 1.9, "HSE06": 3.05}}, "layered hexagonal (held flat)": {"r²SCAN+rVV10": {"a_A": 3.308, "c_A": 4.719, "c_over_a": 1.427, "mean_u": 0.5, "least_and_most_buckling_of_a_column_A": [0.0, 0.0], "volume_per_cation_site_A3": 22.36, "by_element": {"Ga": {"coordination": 3.5, "bond_A": 1.936, "bader_charge_e": 1.7}, "Zn": {"coordination": 3.2, "bond_A": 1.979, "bader_charge_e": 1.14}, "Nb": {"coordination": 3.9, "bond_A": 1.965, "bader_charge_e": 2.4}, "N": {"coordination": 3.5, "bond_A": 1.939, "bader_charge_e": -1.7}}}, "r²SCAN": {"a_A": 3.308, "c_A": 4.763}, "PBEsol": {"a_A": 3.313, "c_A": 4.738}, "LDA": {"a_A": 3.284, "c_A": 4.687}, "gap_eV": {"r²SCAN+rVV10": 1.85, "r²SCAN": 1.81, "PBEsol": 1.37, "LDA": 1.63, "HSE06": 2.67}, "last_filled_and_first_empty_levels'_shifts_from_the_wurtzite_phase_eV": {"HSE06": [0.36, -0.01]}}, "rock salt": {"search": "PET-MAD relaxed 51 starts, of which 51 kept this phase, and r²SCAN+rVV10 refined 2.", "r²SCAN+rVV10": {"a_A": 4.222, "volume_per_cation_site_A3": 18.82, "by_element": {"Ga": {"coordination": 6.0, "bond_A": 2.106, "bader_charge_e": 1.76}, "Nb": {"coordination": 6.0, "bond_A": 2.097, "bader_charge_e": 2.52}, "Zn": {"coordination": 6.0, "bond_A": 2.191, "bader_charge_e": 1.22}, "N": {"coordination": 5.9, "bond_A": 2.109, "bader_charge_e": -1.75}}}, "r²SCAN": {"a_A": 4.231}, "PBEsol": {"a_A": 4.232}, "LDA": {"a_A": 4.194}, "gap_eV": {"r²SCAN+rVV10": 0.92, "r²SCAN": 0.91, "PBEsol": 0.35, "LDA": 0.37, "HSE06": 1.75}, "last_filled_and_first_empty_levels'_shifts_from_the_wurtzite_phase_eV": {"HSE06": [0.15, -1.15]}}, "zinc blende": {"search": "PET-MAD relaxed 51 starts, of which 51 kept this phase, and r²SCAN+rVV10 refined 2.", "r²SCAN+rVV10": {"a_A": 4.502, "volume_per_cation_site_A3": 22.81, "by_element": {"Ga": {"coordination": 4.0, "bond_A": 1.944, "bader_charge_e": 1.65}, "Nb": {"coordination": 4.0, "bond_A": 1.947, "bader_charge_e": 2.37}, "Zn": {"coordination": 4.0, "bond_A": 2.014, "bader_charge_e": 1.11}, "N": {"coordination": 4.0, "bond_A": 1.947, "bader_charge_e": -1.64}}}, "r²SCAN": {"a_A": 4.512}, "PBEsol": {"a_A": 4.51}, "LDA": {"a_A": 4.468}, "gap_eV": {"r²SCAN+rVV10": 1.53, "r²SCAN": 1.53, "PBEsol": 1.11, "LDA": 1.31, "HSE06": 2.45}, "last_filled_and_first_empty_levels'_shifts_from_the_wurtzite_phase_eV": {"HSE06": [0.39, -0.21]}}}, "r²SCAN+rVV10_structure_of_the_wurtzite_phase": {"cell_A": [[9.56, 0.0, 0.0], [0.0, 11.039, 0.0], [0.0, 0.0, 10.365]], "fractional_positions": {"Ga": "0.0008 0.0010 0.9994; 0.1672 0.2502 0.9988; 0.0013 0.1670 0.2505; 0.1665 0.4152 0.2509; 0.0030 0.0003 0.5004; 0.1686 0.2498 0.5001; 0.0009 0.1674 0.7492; 0.1686 0.4166 0.7492; 0.0006 0.4992 0.9989; 0.1667 0.7505 0.9988; 0.0057 0.6646 0.2524; 0.1666 0.9172 0.2522; 0.0003 0.4987 0.5021; 0.1663 0.7520 0.5011; 0.0011 0.6656 0.7489; 0.1676 0.9177 0.7501; 0.3327 0.0009 0.9985; 0.4997 0.2502 0.9991; 0.3322 0.1667 0.2516; 0.4945 0.4118 0.2518; 0.4981 0.2480 0.5017; 0.3347 0.1657 0.7489; 0.3340 0.4990 0.9993; 0.4976 0.7509 0.9931; 0.3275 0.6647 0.2523; 0.4984 0.9231 0.2532; 0.3326 0.4994 0.5023; 0.4943 0.7544 0.5028; 0.3319 0.6651 0.7484; 0.4986 0.9186 0.7493; 0.6667 0.0008 0.9993; 0.8332 0.2490 0.9987; 0.6664 0.1671 0.2510; 0.8386 0.4122 0.2520; 0.6654 0.0002 0.5011; 0.8335 0.2479 0.5010; 0.6648 0.1671 0.7488; 0.8331 0.4165 0.7490; 0.6654 0.4968 0.9929; 0.8357 0.7514 0.9933; 0.8350 0.9236 0.2527; 0.6668 0.4941 0.5045; 0.8385 0.7534 0.5030; 0.6669 0.6658 0.7484; 0.8340 0.9186 0.7493", "Zn": "0.3322 0.0015 0.5020; 0.4986 0.4154 0.7500", "Nb": "0.6667 0.6670 0.2475", "N": "0.0004 0.0007 0.1875; 0.1661 0.2503 0.1871; 0.0003 0.1669 0.4382; 0.1654 0.4176 0.4379; 0.0003 0.0007 0.6888; 0.1669 0.2501 0.6885; 0.0001 0.1669 0.9380; 0.1666 0.4171 0.9385; 0.9997 0.5002 0.1881; 0.1664 0.7500 0.1874; 0.9990 0.6652 0.4390; 0.1609 0.9134 0.4362; 0.0001 0.4994 0.6894; 0.1656 0.7509 0.6891; 0.0002 0.6662 0.9385; 0.1656 0.9162 0.9398; 0.3325 0.9997 0.1873; 0.5005 0.2485 0.1883; 0.3327 0.1726 0.4353; 0.5005 0.4175 0.4383; 0.3326 0.9990 0.6959; 0.5001 0.2442 0.6865; 0.3332 0.1672 0.9392; 0.4994 0.4164 0.9460; 0.3326 0.5002 0.1894; 0.4982 0.7498 0.1876; 0.3330 0.6670 0.4384; 0.5061 0.9139 0.4363; 0.3278 0.5030 0.6865; 0.5004 0.7499 0.6894; 0.3325 0.6664 0.9384; 0.5006 0.9167 0.9396; 0.6671 0.0000 0.1878; 0.8335 0.2492 0.1876; 0.6672 0.1664 0.4380; 0.8336 0.4154 0.4383; 0.6675 0.9990 0.6891; 0.8334 0.2497 0.6888; 0.6667 0.1664 0.9382; 0.8338 0.4162 0.9389; 0.6677 0.4993 0.1898; 0.8352 0.7512 0.1882; 0.6677 0.6662 0.4346; 0.8336 0.9174 0.4390; 0.6727 0.5033 0.6874; 0.8340 0.7511 0.6894; 0.6671 0.6667 0.9410; 0.8337 0.9173 0.9386"}}, "run_times": ["one phase's search with PET-MAD, and its r²SCAN+rVV10 relaxations in our DFT code, 6 runs (96 atoms): 111 to 212 s each on 8 vCPUs (AMD EPYC, Intel Xeon).", "one route's r²SCAN+rVV10 relaxations and elastic bands in our DFT code, with starts and steps from PET-MAD (96 atoms): 1,125 s on 8 vCPUs (Intel Xeon).", "r²SCAN+rVV10 single points in our DFT code, with a search for lower electronic states and Bader charges (96 atoms): 3,246 s on 8 vCPUs (Intel Xeon).", "the phases, bands and saddle relaxed again in r²SCAN, in our DFT code, with steps from PET-MAD (96 atoms): 875 s on 8 vCPUs (Intel Xeon).", "r²SCAN single points in our DFT code, with a search for lower electronic states (96 atoms): 433 s on 8 vCPUs (Intel Xeon).", "the phases, bands and saddle relaxed again in PBEsol, in our DFT code, with steps from PET-MAD (96 atoms): 547 s on 8 vCPUs (Intel Xeon).", "PBEsol single points in our DFT code, with a search for lower electronic states (96 atoms): 448 s on 8 vCPUs (Intel Xeon).", "the phases, bands and saddle relaxed again in LDA, in our DFT code, with steps from PET-MAD (96 atoms): 636 s on 8 vCPUs (Intel Xeon).", "LDA single points in our DFT code, with a search for lower electronic states (96 atoms): 379 s on 8 vCPUs (Intel Xeon).", "HSE06 single points in our DFT code, with a search for lower electronic states (96 atoms): 3,801 s on 16 vCPUs (Intel Xeon)."]}